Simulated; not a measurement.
{"formula": "Ag2PSe3", "space_group": "P2_12_12_1", "property": "elastic stiffness", "method": {"name": "r²SCAN, from the stresses under strains of about 1% with the atoms relaxed, at 0 K", "program": "dft", "known_error": "In our tests of r²SCAN on semiconductors and insulators without moments, the bulk modulus was typically 6% from the measured one (167 crystals), and the shear modulus 4%, mostly too high (57)."}, "notes": ["The constants are the independent ones, in Voigt's notation, with x along a and y in the plane of a and b.", "The first three moduli are a polycrystal's, as Hill's means of Reuss's and Voigt's bounds, and they give the sound speeds and the Debye temperature. The hydrostatic bulk modulus is a single crystal's, in the limit of zero pressure. The minimum conductivity is Cahill's estimate of what vibrations alone would carry in the same solid fully disordered, at high temperature, and isn't the crystal's.", "An elastically stable crystal can still have unstable vibrations.", "The remaining notes are on the crystal's structure and ground state.", "r²SCAN puts Cu's and Ag's filled d levels too high, so such a compound's gap is typically 0.6 to 1.1 eV too narrow, and can close."], "structure": {"cell": {"a": 6.583, "b": 11.653, "c": 14.475}, "sites": [["Ag", "4a", 0.0325, 0.1966, 0.1094], ["Ag", "4a", 0.081, 0.3834, 0.6256], ["Ag", "4a", 0.0884, 0.6391, 0.6122], ["Ag", "4a", 0.2279, 0.2883, 0.3715], ["P", "4a", 0.07, 0.0049, 0.4558], ["P", "4a", 0.1112, 0.9707, 0.2991], ["Se", "4a", 0.0831, 0.6753, 0.0367], ["Se", "4a", 0.1103, 0.363, 0.9859], ["Se", "4a", 0.1288, 0.9868, 0.0187], ["Se", "4a", 0.1937, 0.4725, 0.2616], ["Se", "4a", 0.2051, 0.8831, 0.745], ["Se", "4a", 0.2364, 0.1962, 0.7867]], "relaxed_in": "r²SCAN", "starting_structure": "a measured one from the Crystallography Open Database"}, "values": {"bulk_modulus_GPa": 33.6, "shear_modulus_GPa": 13.7, "young_modulus_GPa": 36.3, "poisson_ratio": 0.32, "elastically_stable": true, "elastic_constants_GPa": {"C11": 72.1, "C12": 26.9, "C13": 21.0, "C22": 57.5, "C23": 23.6, "C33": 40.4, "C44": 15.0, "C55": 10.3, "C66": 12.8}, "density_g_per_cm3": 5.79, "hydrostatic_bulk_modulus_GPa": 32.5, "bulk_modulus_bounds_GPa": [32.5, 34.8], "shear_modulus_bounds_GPa": [13.3, 14.2], "universal_anisotropy_index": 0.41, "bulk_over_shear_modulus": 2.45, "young_moduli_along_x_y_z_GPa": [56.3, 40.2, 29.0], "linear_compressibilities_along_x_y_z_per_TPa": [6.06, 7.48, 17.2], "longitudinal_sound_speed_km_per_s": 3.0, "transverse_sound_speed_km_per_s": 1.54, "mean_sound_speed_km_per_s": 1.73, "debye_temperature_K": 180, "minimum_lattice_thermal_conductivity_W_per_m_K": 0.42}, "ground_state": {"method": "r²SCAN", "program": "dft", "energy_above_hull_meV_per_atom": 0, "magnetic_order": "none"}, "run_times": {"this_property": ["r²SCAN relaxation in a fixed cell for the elastic constants, 7 runs (48 atoms, 24 k-points): from 96 s to 6.7 min (both of those: 6 steps) on 16 vCPUs, summing to 31 min."]}}